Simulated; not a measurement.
{"formula": "LaNiC2", "space_group": "Amm2", "property": "formation and cohesive energy", "units": {"formation energy": "eV per atom", "cohesive energy": "eV per atom"}, "notes": ["These energies are for 0 K, without zero-point motion, and without spin–orbit coupling unless their method names it.", "The starting structure is a calculated one from the Materials Project, with 4 atoms in the primitive cell.", "A method without structure_from relaxed the crystal itself. Its time sums all of its runs on this crystal, with any search of magnetic orders. A method with structure_from starts from that ground state, whose runs its time leaves out, and so does one with relaxed_again_from, which then relaxes the crystal by its own method. Runs on elements and free atoms, which many crystals share, are mostly left out too. Machines differ, so like runs' times can differ severalfold. K-points are counted before symmetry."], "notes_on_several_methods": [{"methods": ["B3LYP", "HSE06", "HSE06+D3", "HSEsol", "PBE0", "r²SCAN0", "r²SCANh"], "note": "Elemental Ni's magnetic order and energy are in doubt, since its d orbitals have several states. In our tests in HSE06, a ferromagnet of lower symmetry lay 0.05 eV per atom below the cubic one that was compared."}], "calculated": {"the local density approximation": [{"method": "LDA", "program": "our DFT code", "notes": ["Its PAW files were made for PBE, and in tests two programs' LDA formation energies typically differed by 0.01 eV per atom, and by 0.02 in oxides."], "values": {"formation energy": -0.301}, "vCPU_hours": 0.17, "longest_run": "Our DFT code, LDA relaxation (4 atoms, 4,212 k-points, 5 steps): 12 s on 16 vCPUs (AMD EPYC)"}], "GGAs": [{"method": "BLYP", "program": "our DFT code", "values": {"formation energy": -0.271}, "vCPU_hours": 0.16, "longest_run": "Our DFT code, BLYP relaxation (4 atoms, 640 k-points, 6 steps): 17 s on 4 vCPUs (AMD EPYC)"}, {"method": "PBE", "program": "our DFT code", "values": {"formation energy": -0.254}, "vCPU_hours": 0.23, "longest_run": "Our DFT code, PBE relaxation (4 atoms, 4,032 k-points, 5 steps): 27 s on 16 vCPUs (Intel Xeon)"}, {"method": "PBEsol", "program": "our DFT code", "values": {"formation energy": -0.29}, "vCPU_hours": 0.16, "longest_run": "Our DFT code, PBEsol relaxation (4 atoms, 4,032 k-points, 6 steps): 14 s on 16 vCPUs (AMD EPYC)"}, {"method": "revPBE", "program": "our DFT code", "values": {"formation energy": -0.232}, "vCPU_hours": 0.18, "longest_run": "Our DFT code, revPBE relaxation (4 atoms, 640 k-points, 6 steps): 16 s on 4 vCPUs (AMD EPYC)"}, {"method": "RPBE", "program": "our DFT code", "values": {"formation energy": -0.226}, "vCPU_hours": 0.18, "longest_run": "Our DFT code, RPBE relaxation (4 atoms, 640 k-points, 6 steps): 17 s on 4 vCPUs (AMD EPYC)"}], "GGAs with dispersion forces": [{"method": "BEEF-vdW", "program": "VASP 6.6.1", "values": {"formation energy": -0.254}}, {"method": "optB86b-vdW", "program": "VASP 6.6.1", "values": {"formation energy": -0.324}}, {"method": "optB88-vdW", "program": "VASP 6.6.1", "values": {"formation energy": -0.333}}, {"method": "PBE+D3", "program": "our DFT code", "values": {"formation energy": -0.268}, "vCPU_hours": 0.2, "longest_run": "Our DFT code, PBE+D3 relaxation (4 atoms, 640 k-points, 5 steps): 17 s on 4 vCPUs (AMD EPYC)"}, {"method": "rev-vdW-DF2", "program": "VASP 6.6.1", "values": {"formation energy": -0.321}}, {"method": "revPBE+D3", "program": "our DFT code", "values": {"formation energy": -0.254}, "vCPU_hours": 0.16, "longest_run": "Our DFT code, revPBE+D3 relaxation (4 atoms, 640 k-points, 6 steps): 16 s on 4 vCPUs (AMD EPYC)"}, {"method": "rVV10", "program": "VASP 6.6.1", "values": {"formation energy": -0.253}}, {"method": "vdW-DF-cx", "program": "VASP 6.6.1", "values": {"formation energy": -0.331}}, {"method": "vdW-DF2", "program": "VASP 6.6.1", "values": {"formation energy": -0.288}}, {"method": "vdW-DF3-opt2", "program": "VASP 6.6.1", "values": {"formation energy": -0.323}}], "meta-GGAs": [{"method": "LAK", "program": "VASP 6.6.1", "values": {"formation energy": -0.216}, "notes_on_the_results": {"notes": ["Its formation energy is from double hcp La (space group P6_3/mmc, antiferromagnetic in LAK, unlike the real metal), ferromagnetic fcc Ni (space group Fm-3m) and graphite (space group P6_3/mmc)."]}}, {"method": "MS2", "program": "VASP 6.6.1", "values": {"formation energy": -0.219}}, {"method": "revTPSS", "program": "VASP 6.6.1", "notes": ["In our tests this functional took one or more elements, which it isn't run on, to energies that seem too low by over 0.1 eV per atom. A compound could do the same."], "values": {"formation energy": -0.294}}, {"method": "r²SCAN", "program": "our DFT code", "values": {"formation energy": -0.342, "cohesive energy": 6.3}, "vCPU_hours": 0.25, "longest_run": "Our DFT code, r²SCAN single point (8 atoms, 288 k-points, spin-polarised, light settings): 18 s on 4 vCPUs (AMD EPYC)"}, {"method": "r²SCAN", "program": "VASP 6.6.1", "values": {"formation energy": -0.341, "cohesive energy": 6.29}}, {"method": "r²SCAN+D3", "program": "our DFT code", "values": {"formation energy": -0.345}, "vCPU_hours": 0.24, "longest_run": "Our DFT code, r²SCAN+D3 relaxation (4 atoms, 4,032 k-points, 5 steps): 16 s on 16 vCPUs (AMD EPYC)"}, {"method": "r²SCAN+D4", "program": "our DFT code", "values": {"formation energy": -0.347}, "vCPU_hours": 0.21, "longest_run": "Our DFT code, r²SCAN+D4 relaxation (4 atoms, 4,032 k-points, 4 steps): 18 s on 16 vCPUs (AMD EPYC)"}, {"method": "r²SCAN+rVV10", "program": "our DFT code", "values": {"formation energy": -0.357, "cohesive energy": 6.5}, "vCPU_hours": 0.23, "longest_run": "Our DFT code, r²SCAN+rVV10 relaxation (4 atoms, 4,032 k-points, 5 steps): 15 s on 16 vCPUs (AMD EPYC)"}], "hybrid functionals": [{"method": "B3LYP", "program": "our DFT code", "values": {"formation energy": -0.323}, "vCPU_hours": 4.2, "longest_run": "Our DFT code, B3LYP relaxation (4 atoms, 384 k-points, 9 steps): 5.5 min on 16 vCPUs (AMD EPYC)"}, {"method": "HSE06", "program": "our DFT code", "values": {"formation energy": -0.296}, "vCPU_hours": 3.6, "longest_run": "Our DFT code, HSE06 single point (4 atoms, 384 k-points, spin-polarised): 4.4 min on 16 vCPUs (AMD EPYC)", "notes_on_the_results": {"notes": ["Its formation energy is from double hcp La (space group P6_3/mmc), fcc Ni (space group Fm-3m, antiferromagnetic in the lowest state that our search found in HSE06, unlike the real metal) and graphite (space group P6_3/mmc)."]}}, {"method": "HSE06+D3", "program": "our DFT code", "values": {"formation energy": -0.334}, "vCPU_hours": 2.9, "longest_run": "Our DFT code, HSE06+D3 relaxation (4 atoms, 384 k-points, 6 steps): 3.0 min on 16 vCPUs (AMD EPYC)"}, {"method": "HSEsol", "program": "our DFT code", "values": {"formation energy": -0.331}, "vCPU_hours": 2.9, "longest_run": "Our DFT code, HSEsol relaxation (4 atoms, 384 k-points, 6 steps): 5.8 min on 16 vCPUs (Intel Xeon)"}, {"method": "PBE0", "program": "our DFT code", "values": {"formation energy": -0.31}, "vCPU_hours": 3.6, "longest_run": "Our DFT code, PBE0 single point (4 atoms, 384 k-points, spin-polarised): 4.9 min on 16 vCPUs (Intel Xeon)", "notes_on_the_results": {"notes": ["Its formation energy is from double hcp La (space group P6_3/mmc), fcc Ni (space group Fm-3m, antiferromagnetic in the lowest state that our search found in PBE0, unlike the real metal) and graphite (space group P6_3/mmc)."]}}, {"method": "r²SCAN0", "program": "our DFT code", "values": {"formation energy": -0.331}, "vCPU_hours": 5.5, "longest_run": "Our DFT code, r²SCAN0 relaxation (4 atoms, 384 k-points, 6 steps): 8.9 min on 16 vCPUs (AMD EPYC)", "notes_on_the_results": {"notes": ["Its formation energy is from double hcp La (space group P6_3/mmc), fcc Ni (space group Fm-3m, antiferromagnetic in the lowest state that our search found in r²SCAN0, unlike the real metal) and graphite (space group P6_3/mmc)."]}}, {"method": "r²SCANh", "program": "our DFT code", "values": {"formation energy": -0.353}, "vCPU_hours": 3.3, "longest_run": "Our DFT code, r²SCANh relaxation (4 atoms, 384 k-points, 7 steps): 4.9 min on 16 vCPUs (AMD EPYC)"}]}, "without_a_value": [{"methods": ["SCAN in VASP"], "why": "Our set-up doesn't run it."}, {"methods": ["AM05 in VASP"], "why": "It ran, and gave no value of this that we count. Its report says: Elemental C couldn't be calculated in AM05, so there is no formation energy."}, {"methods": ["PBE+U in our DFT code"], "why": "Our set-up doesn't run it: PBE+U's Hubbard U and elements' energies were fitted to oxides, and don't hold in an alloy."}, {"methods": ["OFR2 in VASP"], "why": "Our set-up doesn't run it."}]}